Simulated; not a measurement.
{"formula": "Ti3CrRh2", "space_group": "P4/mmm", "property": "optical response and colour of a metal", "method": {"name": "r²SCAN", "program": "dft", "known_error": "In our tests on 21 metals, its reflectance near 633 nm missed the measured one by 4 percentage points in the median, but by 19 to 28 in copper, TiN and AuAl₂, and in an earlier test by 38 in VN."}, "notes": ["The spectrum is that of independent particles, without local fields or spin–orbit coupling. The free electrons' damping isn't calculated, but taken as 0.1 eV. The transitions between bands are smeared by 0.1 eV, and their lifetimes, which would smooth peaks and dips, are left out.", "A reflectance is a flat surface's at normal incidence, and the colour is that of its mirror reflection in daylight. They and ε are means over polarisations. The film is free-standing and has that mean ε, and the sunlight is AM1.5G. The sphere is far smaller than the wavelength, and a value for a range is a mean over photon energy. The dip is the lowest clear local minimum from 390 to 750 nm, and its place is only rough.", "These are the figures of the magnetic order that is given, and can change much with that order. The plasma energy and colour can be far off if the moments are false.", "The lowest plasmon is taken as the first energy at which ε₁ rises through zero with an ε₂ under 2, or under 5 if that zero is sharp. The strongest peak of energy loss can lie far higher. Over 8 eV ε₁ often grazes zero, so the plasmon can be many eV wide, and another zero could have counted. Its energy hasn't been tested against measurement.", "The remaining notes are on the crystal's structure and ground state.", "r²SCAN puts the magnetic metals Cr, Fe and Co too low in energy beside many of their compounds, so one that has been made can seem unstable, most of all where that element is among its competing phases.", "r²SCAN can give a metal moments that are too large, or that the real one lacks, and can choose the wrong order."], "caution": "The crystal's structure or ground state is in some doubt; see the notes after the results.", "structure": {"cell": {"a": 3.068, "c": 9.204}, "sites": [["Ti", "1a", 0, 0, 0], ["Ti", "2g", 0, 0, 0.3417], ["Cr", "1d", 0.5, 0.5, 0.5], ["Rh", "2h", 0.5, 0.5, 0.1634]], "relaxed_in": "r²SCAN", "starting_structure": "a guess, made by putting other elements into a known structure and scaling its cell"}, "values": {"unscreened_plasma_energy_of_free_electrons_eV": 3.86, "least_unscreened_plasma_energy_over_polarisations_eV": 2.73, "polarisation_of_plasmon_and_onset": "across c", "lowest_plasmon_eV": 10.24, "interband_onset_eV": null, "reflectance_percent": {"450 nm": 50, "550 nm": 49, "633 nm": 53, "650 nm": 54}, "permittivity_at_633_nm": {"ε1": 1.8, "ε2": 21}, "dip_in_reflectance": {"wavelength_nm": 550, "reflectance_percent": 49}, "interband_ε2": {"0.5 eV": 58, "0.75 eV": 48, "1 eV": 41, "1.25 eV": 35, "1.5 eV": 31, "2 eV": 20, "3 eV": 23, "5 eV": 11}, "colour_CIELAB": {"L*": 76, "a*": 2, "b*": -1, "C*": 2}, "sunlight_absorbed_by_an_opaque_piece_percent": 42, "daylight_through_a_10_nm_film_percent": 22, "width_of_hyperbolic_range_eV": 0.0, "absorption_of_a_small_sphere_in_water_um2_per_um3": {"400 to 700 nm": 10, "700 to 1350 nm": 4.3}, "mean_interband_ε2_from_800_to_2500_nm": 41}, "ground_state": {"method": "r²SCAN", "program": "dft", "energy_above_hull_meV_per_atom": 26, "magnetic_order": "ferromagnetic", "kind_of_order_is_decided_in_this_method": false}, "notes_on_the_results": {"notes": ["The free electrons' plasma energy is 3.86 eV (4.3 across c and 2.7 along c). The plasmon is given for light polarised across c, where the crystal conducts best. That polarisation's ε₁ first rises through zero at 1.69 eV, but with an ε₂ of 25 that is too damped to count as a plasmon. The lowest zero that is sharp, or has little loss, is the plasmon at 10.24 eV.", "Up to 8 eV, the mean ε₂ of the transitions between bands has a local peak of 25 at 3.7 eV. For light polarised across c, the ε₂ of the transitions between bands is already over 1 at 0.3 eV, the lowest energy that is looked at, so no onset is given. A clear window, in which it stays under 1 just above the plasmon, is looked for only where the plasmon lies under 5 eV.", "The absorption of a small sphere of it in water has no strong, clear peak between 0.5 and 5 eV, but rises to 39 μm² per μm³ by 5 eV. The sphere's plasmon needs ε₁ near −3.5 and a small ε₂.", "From 0.34 eV to 1.69 eV, ε₁ is negative for one polarisation and positive for another, and that is the widest of several such stretches. But to count as hyperbolic it has to be larger in size than ε₂ in both, and no such range is 0.05 eV wide. Within that stretch it comes nearest at 0.48 eV, where ε is −52 + 68i across c and 16 + 79i along c.", "The remaining notes are on the crystal's structure and ground state.", "Another structure of this formula, one built by analogy with a form of Ti₃CrCo₂, in space group Cmmm, lies 16 meV per atom below the crystal.", "The magnetic order is undecided, since the lowest states are too close to rank with confidence."]}, "run_times": {"this_property": ["r²SCAN single point with independent-particle optics (6 atoms, 1,024 k-points, 102 bands, k·p interpolation between the k-points, spin-polarised): 1.9 min on 4 vCPUs (Intel Xeon)."]}}